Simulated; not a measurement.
{"material": "amorphous Sc₀.₇Al₀.₃O₁.₅ on SiGe₃", "family": "amorphous insulators on silicon, germanium and other cubic channels", "design": {"channel": "SiGe3", "host": "Sc", "guest": "Al", "share": 0.3, "nitrogen": 0}, "what": "one periodic stack of amorphous Sc₀.₇Al₀.₃O₁.₅ and SiGe₃(001), with two interfaces", "formula": "Al16Sc38Ge64O97Si24", "method": "A stack is periodic, with two abrupt interfaces on SiGe₃(001), and has no native oxide, interlayer, hydrogen or fixed charge. The insulator has just enough extra anions to take the electrons of the faces' cut bonds. The channel is an unstrained, ordered cell of eight atoms, and not a random alloy. The insulator was melted and quenched between the faces by the learned potential PET-MAD, with every mass set to 25 u, under restraints that keep the channel whole, its back bonds free of anions, the anions apart and the film unpolarised. Then r²SCAN relaxed it for up to about eight steps at one k-point, with the channel's inner planes held, and lined up the two sides by the potentials at their atoms. The insulator's edges are medians over 6 cells of the glass alone, which PET-MAD quenched and r²SCAN relaxed. They are from PBE0 with 1/ε∞ of exact exchange, in one snapshot of PET-MAD's zero-point and 300 K vibrations. The channel's edges are HSE06's at r²SCAN's lattice, with the valence edge raised as spin–orbit coupling raises r²SCAN's. The code is our DFT code, but for the channel's lattice and spin–orbit shift and the glass's ε∞, which are VASP's.", "check_against_measurements": {"summary": "This method failed its check, against internal photoemission from one group on 12 channels and photoemission from seven groups on silicon. Between channels, a change in the insulator's conduction edge over the channel's valence edge was 0.68 eV off (root mean square), where 0.5 was allowed and predicting no change gives 0.70. A change of insulator was 0.69 eV off for electrons, against 0.64, and 0.87 for holes, against 0.92. Without silica, both were about twice as far off as predicting no change. Against internal photoemission, the conduction edges of insulators other than silica lay 0.5 eV too low on silicon, on average, and 0.5 eV too high on germanium. Barriers for holes were 0.7 eV too high on average, and Al₂O₃'s and HfO₂'s on silicon 0.9 to 2.3 eV too high. Nine of the alloy channels weren't compared, SiGe among them. The channel's gap, which the barrier for electrons subtracts, is unchecked, as are the density, the permittivity and the bonds.", "properties": {}}, "caveats": ["The potential feels no long-range field, and it sets where the ions near the interface end up, and so the interface's dipole. Melting eight pairs again in r²SCAN moved their mean barriers by up to 0.7 eV, and the standard errors leave that out.", "A stack has a gap if r²SCAN gives it over 0.3 eV at its one k-point. The others are averaged in, and the mean is unsound if they are the majority.", "By our own rule, a cell is partly crystallised if its cations' strongest Bragg peak is over half a perfect crystal's. Glassy ones have 0.15 to 0.4 of it, and some lie between.", "The hybrid's gaps of these glasses can miss those of real films by about 2 eV either way. Silica's is 9.9 eV against a measured 8.9 (Afanas'ev and Stesmans, 2000)."], "this_stack": {"electron_barrier_ev": 3.074, "hole_barrier_ev": 2.407, "r2scan_gap_at_one_k_point_ev": 0.146}, "mean_of_all_stacks": {"electron_barrier_ev": 2.578, "hole_barrier_ev": 2.902, "percent_with_a_gap": 90.0}, "partly_crystallised": false, "strongest_bragg_peak_of_the_cations": 0.245, "mean_atom_of_the_channel_faces": {"bonds_to_insulator_anions": 1.938, "bonds_to_insulator_cations": 0.062, "bonds_along_the_face": 0.125, "share_with_under_four_bonds": 0.0}, "largest_force_left_ev_angstrom": 0.248, "quench_ps": 13.8, "structure_from_learned_potential": {"lattice_angstrom": [[11.229, 0.0, 0.0], [0.0, 11.229, 0.0], [0.0, 0.0, 31.932]], "sites_fractional": [["Ge", 0.0068, 0.001, 0.4346], ["Ge", 0.2685, 0.2668, 0.445], ["Ge", 0.9952, 0.4826, 0.4384], ["Ge", 0.2547, 0.7695, 0.4391], ["Ge", 0.4738, 0.9792, 0.4371], ["Ge", 0.7718, 0.2721, 0.4392], ["Ge", 0.5386, 0.525, 0.4442], ["Ge", 0.738, 0.7603, 0.4465], ["Ge", 0.3678, 0.1261, 0.3964], ["Ge", 0.3785, 0.6206, 0.4007], ["Ge", 0.8686, 0.1204, 0.3945], ["Ge", 0.8761, 0.6362, 0.4006], ["Si", 0.1316, 0.3704, 0.3964], ["Si", 0.1309, 0.881, 0.391], ["Si", 0.6308, 0.3849, 0.3967], ["Si", 0.6216, 0.875, 0.3955], ["Si", 0.2526, 0.0032, 0.3505], ["Si", 0.2516, 0.4993, 0.3544], ["Si", 0.7435, 0.9976, 0.3522], ["Si", 0.755, 0.5056, 0.3539], ["Ge", 0.0012, 0.2492, 0.3529], ["Ge", 0.0019, 0.7516, 0.3527], ["Ge", 0.5031, 0.2536, 0.3547], ["Ge", 0.4989, 0.7471, 0.3531], ["Ge", 0.1264, 0.1236, 0.3077], ["Ge", 0.3736, 0.3764, 0.3077], ["Ge", 0.1264, 0.6236, 0.3077], ["Ge", 0.3736, 0.8764, 0.3077], ["Ge", 0.6264, 0.1236, 0.3077], ["Ge", 0.8736, 0.3764, 0.3077], ["Ge", 0.6264, 0.6236, 0.3077], ["Ge", 0.8736, 0.8764, 0.3077], ["Ge", 0.0014, 0.9986, 0.2628], ["Ge", 0.2486, 0.2514, 0.2628], ["Ge", 0.0014, 0.4986, 0.2628], ["Ge", 0.2486, 0.7514, 0.2628], ["Ge", 0.5014, 0.9986, 0.2628], ["Ge", 0.7486, 0.2514, 0.2628], ["Ge", 0.5014, 0.4986, 0.2628], ["Ge", 0.7486, 0.7514, 0.2628], ["Ge", 0.3736, 0.1236, 0.2188], ["Ge", 0.3736, 0.6236, 0.2188], ["Ge", 0.8736, 0.1236, 0.2188], ["Ge", 0.8736, 0.6236, 0.2188], ["Si", 0.1264, 0.3764, 0.2188], ["Si", 0.1264, 0.8764, 0.2188], ["Si", 0.6264, 0.3764, 0.2188], ["Si", 0.6264, 0.8764, 0.2188], ["Si", 0.2486, 0.9986, 0.1758], ["Si", 0.2486, 0.4986, 0.1758], ["Si", 0.7486, 0.9986, 0.1758], ["Si", 0.7486, 0.4986, 0.1758], ["Ge", 0.0014, 0.2514, 0.1758], ["Ge", 0.0014, 0.7514, 0.1758], ["Ge", 0.5014, 0.2514, 0.1758], ["Ge", 0.5014, 0.7514, 0.1758], ["Ge", 0.1264, 0.1236, 0.1319], ["Ge", 0.3736, 0.3764, 0.1319], ["Ge", 0.1264, 0.6236, 0.1319], ["Ge", 0.3736, 0.8764, 0.1319], ["Ge", 0.6264, 0.1236, 0.1319], ["Ge", 0.8736, 0.3764, 0.1319], ["Ge", 0.6264, 0.6236, 0.1319], ["Ge", 0.8736, 0.8764, 0.1319], ["Ge", 0.9982, 0.0052, 0.0885], ["Ge", 0.2572, 0.2439, 0.0877], ["Ge", 0.0006, 0.4976, 0.0857], ["Ge", 0.2476, 0.7545, 0.0855], ["Ge", 0.501, 0.9992, 0.0848], ["Ge", 0.7502, 0.2546, 0.0841], ["Ge", 0.5007, 0.5009, 0.0863], ["Ge", 0.7522, 0.747, 0.0884], ["Ge", 0.3702, 0.1166, 0.0372], ["Ge", 0.3723, 0.6259, 0.0424], ["Ge", 0.8863, 0.1323, 0.041], ["Ge", 0.8659, 0.6181, 0.0416], ["Si", 0.1334, 0.3697, 0.0472], ["Si", 0.1255, 0.8913, 0.0449], ["Si", 0.6314, 0.3877, 0.0405], ["Si", 0.6389, 0.8778, 0.046], ["Si", 0.203, 0.0318, 0.9944], ["Si", 0.2612, 0.4795, 0.0032], ["Si", 0.7724, 0.9895, 0.0031], ["Si", 0.728, 0.5263, 0.9915], ["Ge", 0.0651, 0.2107, 0.0011], ["Ge", 0.9757, 0.78, 0.0073], ["Ge", 0.4824, 0.2781, 0.0001], ["Ge", 0.5234, 0.7413, 0.0039], ["O", 0.6612, 0.3675, 0.6495], ["O", 0.4671, 0.8134, 0.9612], ["O", 0.7002, 0.0701, 0.9716], ["O", 0.9267, 0.3524, 0.6538], ["O", 0.4008, 0.1563, 0.804], ["Sc", 0.1577, 0.6723, 0.9184], ["Sc", 0.3268, 0.5526, 0.8542], ["O", 0.2298, 0.633, 0.8076], ["O", 0.5689, 0.0707, 0.6464], ["Al", 0.7647, 0.4181, 0.8986], ["O", 0.8863, 0.3766, 0.4585], ["O", 0.2052, 0.2678, 0.7714], ["O", 0.4813, 0.7636, 0.5131], ["Sc", 0.9539, 0.8698, 0.9142], ["O", 0.1124, 0.9471, 0.8053], ["O", 0.7737, 0.643, 0.8094], ["Sc", 0.1687, 0.3767, 0.9154], ["O", 0.9667, 0.7189, 0.532], ["Sc", 0.0385, 0.3119, 0.7561], ["O", 0.2569, 0.6453, 0.6519], ["O", 0.062, 0.1101, 0.4687], ["O", 0.3452, 0.8989, 0.863], ["O", 0.7845, 0.567, 0.6326], ["Sc", 0.712, 0.981, 0.6895], ["O", 0.2129, 0.9868, 0.9477], ["Sc", 0.991, 0.0243, 0.77], ["O", 0.119, 0.5317, 0.8814], ["Sc", 0.3243, 0.8535, 0.529], ["Sc", 0.5015, 0.7984, 0.8016], ["Sc", 0.5453, 0.2729, 0.8057], ["Sc", 0.1725, 0.5542, 0.7557], ["O", 0.9464, 0.8838, 0.4638], ["Al", 0.6473, 0.0017, 0.6048], ["O", 0.2188, 0.0076, 0.534], ["O", 0.3526, 0.4977, 0.7305], ["Sc", 0.2675, 0.2686, 0.8303], ["Al", 0.759, 0.7552, 0.8433], ["O", 0.5837, 0.5862, 0.5849], ["O", 0.067, 0.9294, 0.6796], ["O", 0.7912, 0.0133, 0.6304], ["O", 0.5501, 0.9953, 0.8997], ["O", 0.8386, 0.7777, 0.8882], ["O", 0.863, 0.365, 0.741], ["O", 0.6641, 0.0593, 0.555], ["O", 0.6511, 0.6325, 0.4554], ["Al", 0.2033, 0.6728, 0.5998], ["O", 0.199, 0.7291, 0.4903], ["O", 0.3481, 0.8899, 0.4587], ["O", 0.9508, 0.9692, 0.5493], ["Sc", 0.2105, 0.8085, 0.7893], ["O", 0.7647, 0.0524, 0.8765], ["O", 0.2184, 0.179, 0.6766], ["O", 0.0013, 0.1109, 0.6294], ["Sc", 0.6743, 0.7183, 0.6238], ["O", 0.5509, 0.695, 0.7555], ["O", 0.853, 0.4961, 0.5585], ["O", 0.7565, 0.2777, 0.5732], ["Sc", 0.1057, 0.7469, 0.6753], ["O", 0.1892, 0.521, 0.9624], ["Sc", 0.3074, 0.3064, 0.7212], ["Sc", 0.3615, 0.1215, 0.5417], ["O", 0.3224, 0.7166, 0.57], ["Sc", 0.6585, 0.1451, 0.9166], ["Sc", 0.7931, 0.4518, 0.6819], ["Al", 0.6544, 0.2019, 0.5358], ["O", 0.1259, 0.4134, 0.7107], ["O", 0.8722, 0.895, 0.9833], ["Al", 0.9022, 0.8519, 0.5151], ["O", 0.0313, 0.2751, 0.5453], ["Sc", 0.1755, 0.9804, 0.8795], ["Sc", 0.9354, 0.6343, 0.5952], ["O", 0.5422, 0.0287, 0.4823], ["O", 0.2684, 0.1355, 0.8723], ["Sc", 0.1837, 0.378, 0.5575], ["Sc", 0.7911, 0.4967, 0.7831], ["Al", 0.2657, 0.2719, 0.6347], ["O", 0.74, 0.18, 0.6889], ["O", 0.6072, 0.7928, 0.8621], ["O", 0.7563, 0.8965, 0.8159], ["O", 0.938, 0.1713, 0.8004], ["O", 0.0057, 0.0369, 0.8923], ["Sc", 0.4529, 0.8014, 0.9002], ["Sc", 0.8089, 0.1967, 0.7457], ["Sc", 0.9059, 0.1625, 0.8672], ["Sc", 0.561, 0.2311, 0.6721], ["O", 0.0599, 0.5057, 0.4885], ["O", 0.794, 0.2629, 0.9041], ["Al", 0.4203, 0.3672, 0.507], ["Sc", 0.9547, 0.9236, 0.6118], ["O", 0.3873, 0.3475, 0.6605], ["Sc", 0.0727, 0.098, 0.5296], ["Al", 0.6419, 0.6818, 0.7115], ["O", 0.393, 0.3648, 0.4513], ["Al", 0.6562, 0.9483, 0.8604], ["O", 0.625, 0.4216, 0.7841], ["O", 0.6276, 0.6283, 0.9856], ["O", 0.5915, 0.9724, 0.7372], ["O", 0.33, 0.6668, 0.9028], ["O", 0.3934, 0.4033, 0.813], ["Sc", 0.8838, 0.3529, 0.5266], ["Sc", 0.8469, 0.2017, 0.6307], ["Sc", 0.3957, 0.5405, 0.6692], ["O", 0.462, 0.211, 0.7264], ["Sc", 0.5876, 0.9004, 0.528], ["O", 0.679, 0.1611, 0.7863], ["Sc", 0.4566, 0.6121, 0.5434], ["O", 0.3617, 0.8828, 0.771], ["O", 0.7454, 0.2423, 0.4932], ["O", 0.3389, 0.4577, 0.5431], ["O", 0.5522, 0.9814, 0.8154], ["Al", 0.6908, 0.999, 0.7802], ["O", 0.7916, 0.4774, 0.9509], ["O", 0.4572, 0.6412, 0.8269], ["O", 0.6114, 0.4452, 0.8921], ["O", 0.0122, 0.1474, 0.7229], ["O", 0.7487, 0.8231, 0.4993], ["O", 0.14, 0.7202, 0.7377], ["O", 0.0689, 0.2783, 0.952], ["O", 0.0372, 0.4717, 0.7911], ["O", 0.362, 0.3817, 0.9904], ["Sc", 0.7026, 0.4566, 0.5929], ["Al", 0.0832, 0.0891, 0.6763], ["Sc", 0.4275, 0.0631, 0.8594], ["O", 0.0322, 0.7426, 0.9586], ["O", 0.1647, 0.3886, 0.6231], ["O", 0.8469, 0.7813, 0.6076], ["O", 0.5058, 0.2531, 0.5326], ["O", 0.2804, 0.2225, 0.5842], ["O", 0.7485, 0.5723, 0.725], ["Al", 0.0595, 0.438, 0.6599], ["O", 0.1219, 0.5712, 0.5667], ["O", 0.0162, 0.5892, 0.657], ["Al", 0.0203, 0.4534, 0.846], ["O", 0.1059, 0.8143, 0.8866], ["O", 0.526, 0.2617, 0.9474], ["Al", 0.0897, 0.6375, 0.5158], ["O", 0.2662, 0.2515, 0.5018], ["O", 0.6163, 0.8547, 0.5914], ["Sc", 0.4863, 0.5325, 0.7779], ["O", 0.5464, 0.6233, 0.6718], ["O", 0.4351, 0.9697, 0.5555], ["O", 0.0965, 0.3163, 0.8591], ["O", 0.5261, 0.4874, 0.4982], ["Al", 0.4942, 0.3489, 0.9003], ["O", 0.82, 0.0058, 0.7446], ["O", 0.8669, 0.4487, 0.8563], ["O", 0.5347, 0.2248, 0.8677], ["O", 0.6996, 0.8029, 0.6828], ["O", 0.0885, 0.7784, 0.6114], ["Sc", 0.4411, 0.0425, 0.7578], ["O", 0.3401, 0.3881, 0.893]]}, "structure_after_r2scan": {"lattice_angstrom": [[11.229, 0.0, 0.0], [0.0, 11.229, 0.0], [0.0, 0.0, 31.932]], "sites_fractional": [["Ge", 0.9983, 0.9981, 0.437], ["Ge", 0.2668, 0.2672, 0.4418], ["Ge", 0.9891, 0.4781, 0.4371], ["Ge", 0.2496, 0.7698, 0.4378], ["Ge", 0.4723, 0.9742, 0.4351], ["Ge", 0.766, 0.2712, 0.438], ["Ge", 0.5245, 0.5156, 0.4428], ["Ge", 0.7303, 0.7524, 0.4451], ["Ge", 0.3679, 0.1245, 0.395], ["Ge", 0.372, 0.6204, 0.3997], ["Ge", 0.866, 0.1194, 0.3948], ["Ge", 0.8736, 0.6336, 0.4], ["Si", 0.1257, 0.3683, 0.3947], ["Si", 0.1244, 0.8829, 0.3916], ["Si", 0.6266, 0.3823, 0.3953], ["Si", 0.6203, 0.8718, 0.3937], ["Si", 0.2499, 0.001, 0.3509], ["Si", 0.2488, 0.4976, 0.354], ["Si", 0.7428, 0.9966, 0.3521], ["Si", 0.7529, 0.5043, 0.3539], ["Ge", 0.998, 0.2458, 0.3525], ["Ge", 1.0, 0.7511, 0.3528], ["Ge", 0.502, 0.2517, 0.3536], ["Ge", 0.4966, 0.7446, 0.353], ["Ge", 0.1264, 0.1236, 0.3077], ["Ge", 0.3736, 0.3764, 0.3077], ["Ge", 0.1264, 0.6236, 0.3077], ["Ge", 0.3736, 0.8764, 0.3077], ["Ge", 0.6264, 0.1236, 0.3077], ["Ge", 0.8736, 0.3764, 0.3077], ["Ge", 0.6264, 0.6236, 0.3077], ["Ge", 0.8736, 0.8764, 0.3077], ["Ge", 0.0014, 0.9986, 0.2628], ["Ge", 0.2486, 0.2514, 0.2628], ["Ge", 0.0014, 0.4986, 0.2628], ["Ge", 0.2486, 0.7514, 0.2628], ["Ge", 0.5014, 0.9986, 0.2628], ["Ge", 0.7486, 0.2514, 0.2628], ["Ge", 0.5014, 0.4986, 0.2628], ["Ge", 0.7486, 0.7514, 0.2628], ["Ge", 0.3736, 0.1236, 0.2188], ["Ge", 0.3736, 0.6236, 0.2188], ["Ge", 0.8736, 0.1236, 0.2188], ["Ge", 0.8736, 0.6236, 0.2188], ["Si", 0.1264, 0.3764, 0.2188], ["Si", 0.1264, 0.8764, 0.2188], ["Si", 0.6264, 0.3764, 0.2188], ["Si", 0.6264, 0.8764, 0.2188], ["Si", 0.2486, 0.9986, 0.1758], ["Si", 0.2486, 0.4986, 0.1758], ["Si", 0.7486, 0.9986, 0.1758], ["Si", 0.7486, 0.4986, 0.1758], ["Ge", 0.0014, 0.2514, 0.1758], ["Ge", 0.0014, 0.7514, 0.1758], ["Ge", 0.5014, 0.2514, 0.1758], ["Ge", 0.5014, 0.7514, 0.1758], ["Ge", 0.1264, 0.1236, 0.1319], ["Ge", 0.3736, 0.3764, 0.1319], ["Ge", 0.1264, 0.6236, 0.1319], ["Ge", 0.3736, 0.8764, 0.1319], ["Ge", 0.6264, 0.1236, 0.1319], ["Ge", 0.8736, 0.3764, 0.1319], ["Ge", 0.6264, 0.6236, 0.1319], ["Ge", 0.8736, 0.8764, 0.1319], ["Ge", 0.9974, 0.0041, 0.0892], ["Ge", 0.2553, 0.2459, 0.0884], ["Ge", 1.0, 0.4984, 0.086], ["Ge", 0.248, 0.7522, 0.0857], ["Ge", 0.5018, 0.9981, 0.0851], ["Ge", 0.7495, 0.2535, 0.0846], ["Ge", 0.4996, 0.5013, 0.0854], ["Ge", 0.7499, 0.7479, 0.0876], ["Ge", 0.3694, 0.1178, 0.0389], ["Ge", 0.3692, 0.6253, 0.0396], ["Ge", 0.8827, 0.129, 0.0414], ["Ge", 0.8662, 0.6188, 0.0407], ["Si", 0.1291, 0.3676, 0.047], ["Si", 0.1222, 0.8864, 0.0454], ["Si", 0.6291, 0.3832, 0.0397], ["Si", 0.6338, 0.8756, 0.0436], ["Si", 0.2036, 0.0308, 0.9998], ["Si", 0.2563, 0.474, 0.0025], ["Si", 0.7687, 0.9897, 0.0022], ["Si", 0.7279, 0.5216, 0.9926], ["Ge", 0.0625, 0.2047, 0.0028], ["Ge", 0.9704, 0.7826, 0.0056], ["Ge", 0.4774, 0.2763, 0.0], ["Ge", 0.5235, 0.7371, 0.9998], ["O", 0.6303, 0.3654, 0.6465], ["O", 0.4834, 0.7935, 0.952], ["O", 0.6995, 0.0697, 0.9699], ["O", 0.8969, 0.3445, 0.6528], ["O", 0.3944, 0.1563, 0.8037], ["Sc", 0.1428, 0.6617, 0.9187], ["Sc", 0.3032, 0.5395, 0.8541], ["O", 0.2222, 0.6205, 0.8035], ["O", 0.5418, 0.0749, 0.637], ["Al", 0.7539, 0.4179, 0.8994], ["O", 0.8782, 0.3758, 0.4574], ["O", 0.1875, 0.2546, 0.7726], ["O", 0.465, 0.7564, 0.5096], ["Sc", 0.9504, 0.8748, 0.9109], ["O", 0.059, 0.9097, 0.7948], ["O", 0.8096, 0.6533, 0.7997], ["Sc", 0.1573, 0.3678, 0.9168], ["O", 0.9551, 0.7098, 0.5281], ["Sc", 0.016, 0.2888, 0.7606], ["O", 0.2364, 0.634, 0.6495], ["O", 0.0462, 0.106, 0.4719], ["O", 0.3579, 0.8804, 0.8634], ["O", 0.7627, 0.5597, 0.6311], ["Sc", 0.6833, 0.9726, 0.6868], ["O", 0.2249, 0.9803, 0.9538], ["Sc", 0.9306, 0.0049, 0.778], ["O", 0.1088, 0.5224, 0.8796], ["Sc", 0.3107, 0.8518, 0.5276], ["Sc", 0.463, 0.7988, 0.8032], ["Sc", 0.5355, 0.2736, 0.8072], ["Sc", 0.1543, 0.5325, 0.7548], ["O", 0.9283, 0.8789, 0.4619], ["Al", 0.6285, 0.996, 0.601], ["O", 0.206, 0.0044, 0.5319], ["O", 0.3316, 0.4819, 0.7301], ["Sc", 0.2603, 0.2531, 0.8309], ["Al", 0.7564, 0.7599, 0.8305], ["O", 0.5665, 0.5822, 0.5825], ["O", 0.0346, 0.9169, 0.673], ["O", 0.7676, 0.0044, 0.6285], ["O", 0.5726, 0.9921, 0.8941], ["O", 0.8131, 0.8125, 0.8797], ["O", 0.8402, 0.3607, 0.7407], ["O", 0.657, 0.0488, 0.5509], ["O", 0.639, 0.6256, 0.4463], ["Al", 0.1866, 0.666, 0.5982], ["O", 0.1892, 0.7298, 0.4877], ["O", 0.3426, 0.8914, 0.4555], ["O", 0.9387, 0.9597, 0.5486], ["Sc", 0.1761, 0.7911, 0.783], ["O", 0.7864, 0.0528, 0.8787], ["O", 0.1859, 0.1664, 0.6754], ["O", 0.9761, 0.1054, 0.628], ["Sc", 0.6536, 0.7112, 0.6232], ["O", 0.5242, 0.6924, 0.7572], ["O", 0.8364, 0.4898, 0.5568], ["O", 0.7393, 0.2704, 0.5706], ["Sc", 0.0811, 0.7309, 0.6732], ["O", 0.1773, 0.5112, 0.9621], ["Sc", 0.2792, 0.2942, 0.72], ["Sc", 0.3445, 0.1202, 0.5414], ["O", 0.3035, 0.7138, 0.5676], ["Sc", 0.6623, 0.144, 0.9143], ["Sc", 0.7626, 0.4449, 0.6809], ["Al", 0.6413, 0.1922, 0.5333], ["O", 0.1015, 0.3954, 0.7104], ["O", 0.8684, 0.8966, 0.9813], ["Al", 0.8904, 0.8441, 0.5144], ["O", 0.0198, 0.2741, 0.5419], ["Sc", 0.1938, 0.9681, 0.8914], ["Sc", 0.917, 0.6256, 0.5944], ["O", 0.5518, 0.0185, 0.4779], ["O", 0.2725, 0.116, 0.8713], ["Sc", 0.165, 0.3777, 0.5582], ["Sc", 0.776, 0.4956, 0.7812], ["Al", 0.234, 0.2596, 0.6341], ["O", 0.7107, 0.177, 0.6845], ["O", 0.6075, 0.7876, 0.8508], ["O", 0.7558, 0.9149, 0.8104], ["O", 0.9229, 0.1693, 0.8036], ["O", 0.0231, 0.0321, 0.8951], ["Sc", 0.4559, 0.7553, 0.893], ["Sc", 0.7863, 0.1914, 0.7397], ["Sc", 0.9216, 0.1688, 0.8717], ["Sc", 0.5298, 0.2242, 0.6683], ["O", 0.0636, 0.5061, 0.4839], ["O", 0.7941, 0.2661, 0.9036], ["Al", 0.4077, 0.3617, 0.5057], ["Sc", 0.934, 0.9147, 0.6134], ["O", 0.3573, 0.3376, 0.6577], ["Sc", 0.0567, 0.0924, 0.534], ["Al", 0.6102, 0.6751, 0.7116], ["O", 0.3873, 0.3696, 0.4484], ["Al", 0.6956, 0.928, 0.8682], ["O", 0.6059, 0.4298, 0.7873], ["O", 0.6269, 0.6214, 0.9852], ["O", 0.5589, 0.9783, 0.73], ["O", 0.3126, 0.6499, 0.9037], ["O", 0.3739, 0.3979, 0.8135], ["Sc", 0.8659, 0.3448, 0.527], ["Sc", 0.82, 0.1933, 0.63], ["Sc", 0.3706, 0.5276, 0.6696], ["O", 0.4283, 0.1968, 0.721], ["Sc", 0.5775, 0.8891, 0.5257], ["O", 0.6565, 0.1603, 0.7819], ["Sc", 0.4385, 0.6074, 0.5423], ["O", 0.3251, 0.8791, 0.7695], ["O", 0.7322, 0.2382, 0.4907], ["O", 0.3248, 0.4518, 0.5409], ["O", 0.5237, 0.9703, 0.8059], ["Al", 0.6569, 0.9986, 0.776], ["O", 0.7896, 0.4775, 0.9507], ["O", 0.4413, 0.6353, 0.8335], ["O", 0.5989, 0.4382, 0.8942], ["O", 0.9759, 0.1331, 0.7238], ["O", 0.7374, 0.8088, 0.4978], ["O", 0.1189, 0.694, 0.7329], ["O", 0.0621, 0.2611, 0.9516], ["O", 0.0233, 0.4535, 0.7921], ["O", 0.3588, 0.3804, 0.9875], ["Sc", 0.6817, 0.4504, 0.5917], ["Al", 0.0497, 0.0778, 0.6772], ["Sc", 0.4387, 0.0478, 0.8572], ["O", 0.017, 0.7413, 0.9557], ["O", 0.1353, 0.3783, 0.6221], ["O", 0.8262, 0.7721, 0.6046], ["O", 0.4935, 0.2454, 0.5298], ["O", 0.253, 0.2165, 0.5825], ["O", 0.7167, 0.5642, 0.7238], ["Al", 0.0323, 0.4245, 0.6608], ["O", 0.1101, 0.5631, 0.5641], ["O", 0.9936, 0.5766, 0.655], ["Al", 0.0034, 0.4445, 0.8467], ["O", 0.1021, 0.809, 0.886], ["O", 0.5182, 0.2502, 0.9474], ["Al", 0.0822, 0.6343, 0.5142], ["O", 0.2676, 0.2474, 0.4975], ["O", 0.5973, 0.8479, 0.5887], ["Sc", 0.4612, 0.5304, 0.7806], ["O", 0.5189, 0.6146, 0.6713], ["O", 0.4257, 0.969, 0.5492], ["O", 0.0747, 0.3042, 0.8619], ["O", 0.5156, 0.4838, 0.497], ["Al", 0.4829, 0.3388, 0.9017], ["O", 0.7842, 0.0014, 0.7385], ["O", 0.8501, 0.4556, 0.8563], ["O", 0.53, 0.2194, 0.8678], ["O", 0.6706, 0.7933, 0.6815], ["O", 0.0664, 0.764, 0.6085], ["Sc", 0.4112, 0.0369, 0.756], ["O", 0.3263, 0.3719, 0.8927]]}, "definitions": "The barrier for holes is the channel's valence edge less the insulator's, and that for electrons is the insulator's conduction edge less the channel's. By our own rule, the glass's valence edge passes over one filled level for every 20 anions, which in oxides usually puts it 0.2 to 0.7 eV under the highest, and with nitrogen can put it further. Its conduction edge passes over up to as many empty levels that are spread over fewer than ten atoms.", "run_times": ["r²SCAN and HSE06 on the channel's crystal in our DFT code (8 atoms): 227 s on 16 vCPUs (AMD EPYC).", "melt, quench and vibrations of the glass with PET-MAD, 6 runs (110 atoms): 3,512 to 3,776 s each on 4 vCPUs (AMD EPYC).", "r²SCAN relaxation of the glass in our DFT code, 6 runs (110 atoms): 151 to 468 s each on 16 vCPUs (AMD EPYC).", "levels of the glass in our DFT code, once with HSE06 and twice with dielectric-dependent PBE0, 6 runs (110 atoms): 297 to 659 s each on 16 vCPUs (AMD EPYC, Intel Xeon).", "melt and quench of the insulator on the channel with PET-MAD, 10 runs (239 atoms): 476 to 1,317 s each on 16 vCPUs (AMD EPYC, Intel Xeon).", "r²SCAN relaxation of the stack in our DFT code, 10 runs (239 atoms): 188 to 323 s each on 16 vCPUs (AMD EPYC, Intel Xeon)."]}